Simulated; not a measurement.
{"formula": "C8H12N6NiO2S2", "space_group": "P2_1/c", "property": "relaxed structure and formation energy", "method": {"name": "r²SCAN+rVV10", "program": "dft", "known_error": "On molecular and organic crystals with hydrogen in our tests, none with a Hubbard U, it put 14 formation energies 0.1 eV per atom below their measured enthalpies, and made volumes 5% too small, on average. Its competing phases and elements may have used any of our builds. Put on one zero, their energies agreed within 0.13 meV per atom in nine of ten, but about one magnetic run in fifty ended in another state."}, "notes": ["The hull is built from a list of measured and predicted phases of these elements, in the same method. Most of those were relaxed by a learned potential and then loosely by DFT, which in a few left the potential's cell as it was.", "In our tests the cohesive energies of 22 transition metals missed by 0.4 eV per atom on average, and a compound carries its elements' errors in proportion.", "The formation energy leaves out zero-point energy, which matters with so much hydrogen.", "An organic compound can lie far above the hull and still keep, since its bonds change only over high barriers.", "The groups are judged by their atoms' distances, and leave out bonds to metals.", "A label such as C1 counts that element's sites, in the structure's order.", "Our list of phases has no other structure of this formula, so none was compared.", "Without a U, the gap in r²SCAN+rVV10 of a compound with moments on an open d shell can be several times too narrow.", "r²SCAN+rVV10 can choose the wrong magnetic order, or give one to a crystal that really has none."], "values": {"formation_energy_eV_per_atom": -0.088, "energy_above_hull_meV_per_atom": 319, "cohesive_energy_eV_per_atom": 4.45, "band_gap_eV": 3.19, "gap_is_direct": false, "least_direct_gap_eV": 3.2, "density_g_per_cm3": 1.65, "volume_Å3_per_atom": 11.26, "magnetic_order": "antiferromagnetic", "kind_of_order_is_decided_in_this_method": true, "net_moment_μB_per_formula_unit": 0.0, "covalent_groups_of_non_metals_per_formula_unit": {"C2N3": 2, "C2H6OS": 2}, "dimensions_of_bonding": 2, "is_polar": false, "nearest_neighbours_Å": {"C–H": 1.09, "C–N": 1.17, "O–S": 1.53, "Ni–N": 2.03}, "neighbours": {"Ni": "4 N at 2.03 Å and 2 O at 2.09 Å [NiN₄O₂ octahedron]", "C1 and C2": "2 N at 1.17 to 1.29 Å (174 to 175° apart)", "C3 and C4": "3 H at 1.09 Å and 1 S at 1.79 to 1.80 Å", "O": "1 S at 1.53 Å and 1 Ni at 2.09 Å (S–O–Ni 119°)", "N1 and N2": "1 C at 1.17 Å and 1 Ni at 2.03 Å (C–N–Ni 154 to 160°)", "N3": "2 C at 1.29 Å (121° apart)", "H1, H2, H3, H4, H5 and H6": "1 C at 1.09 Å", "S": "1 O at 1.53 Å and 2 C at 1.79 and 1.80 Å"}, "lowest_mixture_of_other_formulas": [{"formula": "NH4CH2O2N", "space_group": "Ibam", "share_of_atoms": 0.355, "formation_energy_eV_per_atom": -0.731, "structure_is_from": "the Materials Project"}, {"formula": "C3H6N6", "space_group": "P2_1/c", "share_of_atoms": 0.269, "formation_energy_eV_per_atom": -0.23}, {"formula": "C", "share_of_atoms": 0.172}, {"formula": "(NH4)2S", "space_group": "Fm-3m", "share_of_atoms": 0.118, "formation_energy_eV_per_atom": -0.377, "structure_is_from": "OQMD"}, {"formula": "NiS2", "space_group": "Pa-3", "share_of_atoms": 0.048, "formation_energy_eV_per_atom": -0.46, "structure_is_from": "the Materials Project"}, {"formula": "Ni3S4", "space_group": "Fd-3m", "share_of_atoms": 0.038, "formation_energy_eV_per_atom": -0.506, "structure_is_from": "the Materials Project"}], "energy_above_that_mixture_meV_per_atom": 319}, "structure": {"cell": {"a": 7.964, "b": 9.779, "c": 11.494, "beta": 128.73}, "sites": [["Ni", "2a", 0, 0, 0], ["C", "4e", 0.0851, 0.2026, 0.4499], ["C", "4e", 0.136, 0.0644, 0.3176], ["C", "4e", 0.2979, 0.1036, 0.7875], ["C", "4e", 0.372, 0.7347, 0.0018], ["O", "4e", 0.3081, 0.5185, 0.5633], ["N", "4e", 0.0197, 0.2028, 0.9724], ["N", "4e", 0.125, 0.0318, 0.2154], ["N", "4e", 0.1626, 0.092, 0.4383], ["H", "4e", 0.1979, 0.195, 0.7373], ["H", "4e", 0.201, 0.7127, 0.9363], ["H", "4e", 0.239, 0.0261, 0.7018], ["H", "4e", 0.3043, 0.065, 0.8794], ["H", "4e", 0.4085, 0.7193, 0.4335], ["H", "4e", 0.4644, 0.6413, 0.0557], ["S", "4e", 0.4373, 0.6478, 0.6449]], "relaxed_in": "r²SCAN+rVV10", "before_relaxation": {"source": "a calculated one from the Materials Cloud three-dimensional crystals database, as copied in the data set Massive Atomic Diversity", "space_group": "P2_1/c", "cell": {"a": 8.123, "b": 9.773, "c": 11.678, "beta": 126.44}, "sites": [["Ni", "2a", 0, 0, 0], ["C", "4e", 0.0661, 0.2073, 0.4342], ["C", "4e", 0.12, 0.0717, 0.2996], ["C", "4e", 0.3219, 0.0912, 0.7829], ["C", "4e", 0.3934, 0.7266, 0.032], ["O", "4e", 0.2923, 0.5185, 0.547], ["N", "4e", 0.0083, 0.1984, 0.964], ["N", "4e", 0.1211, 0.0397, 0.203], ["N", "4e", 0.1324, 0.0973, 0.4131], ["H", "4e", 0.2241, 0.1803, 0.7232], ["H", "4e", 0.234, 0.6915, 0.9719], ["H", "4e", 0.2792, 0.0061, 0.7085], ["H", "4e", 0.3117, 0.0612, 0.8697], ["H", "4e", 0.4296, 0.7351, 0.4607], ["H", "4e", 0.4982, 0.6433, 0.1002], ["S", "4e", 0.4214, 0.6379, 0.6458]]}}, "notes_on_the_results": {"notes": ["DFT reaches this structure both by itself and after a learned potential has taken the relaxation's first steps. No distortion of lower symmetry was looked for, except any that an order of spins or orbitals brings, so the crystal may be unstable against one.", "The strongest bonds, judged by their lengths, form layers, and the shortest contact between those is O–H at 2.25 Å. Between atoms other than H it is C–C at 3.26 Å.", "The formation energy is relative to ferromagnetic fcc Ni, graphite, O₂ molecules, N₂ molecules, H₂ molecules and orthorhombic S₈.", "The spins lie 7.5 Å or more apart and hardly couple, so they would be paramagnetic at all but the lowest temperatures.", "The band gap is indirect, from the zone-boundary point k = (0.5, 0, 0) to the zone-boundary point k = (0, 0.5, 0). The least direct gap lies at the zone-boundary point k = (0.5, 0, 0). Here k is in the reciprocal axes of the conventional cell."]}, "run_times": {"relaxation_and_ground_state": ["The learned potential PET-OMat, first guess at the structure, which DFT may not use (62 atoms): 19 s on 4 vCPUs (Intel Xeon).", "r²SCAN+rVV10 single point, 9 runs: from 11 s (62 atoms, 16 k-points, light settings) to 22 s (124 atoms, 8 k-points, spin-polarised, light settings) on 16 vCPUs (AMD EPYC), summing to 2.3 min.", "r²SCAN+rVV10 relaxation, 5 runs (62 atoms, spin-polarised): from 19 s (16 k-points, 2 steps) to 67 s (12 k-points, 14 steps) on 16 vCPUs (AMD EPYC), summing to 3.6 min.", "r²SCAN+rVV10 single point with band energies, 3 runs (62 atoms, 60 k-points, spin-polarised): from 46 s (bands at 15 k-points) to 1.9 min (bands at 95 k-points) on 16 vCPUs (AMD EPYC), summing to 3.8 min.", "Together these used 2.6 vCPU-hours."]}}